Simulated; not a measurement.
{"formula": "BaAgCuBr5", "space_group": "C2/c", "property": "relaxed structure and formation energy", "method": {"name": "r²SCAN+U+rVV10 (U = 3 eV on Cu)", "program": "dft", "known_error": "On oxides, oxysalts and halides of mono- and divalent Cu in our tests, each left out of the fit of its elements' energies, it missed measured formation enthalpies by 0.02 eV per atom on average. Its competing phases and elements may have used any of our builds. Put on one zero, their energies agreed within 0.13 meV per atom in nine of ten, but about one magnetic run in fifty ended in another state."}, "notes": ["The hull is built from a list of measured and predicted phases of these elements, in the same method. Most of those were relaxed by a learned potential and then loosely by DFT, which in a few left the potential's cell as it was.", "The energies of the metals with a U, and of O₂, F₂ and Cl₂, each have a shift that is fitted to measured formation enthalpies.", "The states at the Fermi level are averaged over about 0.1 eV.", "A label such as Br1 counts that element's sites, in the structure's order.", "Our list of phases has no other structure of this formula, so none was compared.", "r²SCAN+U+rVV10 can choose the wrong magnetic order, or give one to a crystal that really has none."], "caution": "Some of these results are doubtful; see the notes after them.", "values": {"formation_energy_eV_per_atom": -1.177, "energy_above_hull_meV_per_atom": 60, "band_gap_eV": 0.0, "states_at_fermi_level_per_eV_per_atom": 0.36, "unenhanced_sommerfeld_coefficient_mJ_per_K2_per_mol_of_atoms": 0.84, "density_g_per_cm3": 4.92, "volume_Å3_per_atom": 29.9, "magnetic_order": "antiferromagnetic", "kind_of_order_is_decided_in_this_method": false, "net_moment_μB_per_formula_unit": 0.0, "dimensions_of_bonding": 3, "is_polar": false, "nearest_neighbours_Å": {"Cu–Br": 2.41, "Ag–Br": 2.57, "Ba–Br": 3.28}, "neighbours": {"Ag": "6 Br (2 at 2.57, 2 at 2.74 and 2 at 3.02 Å) [AgBr₆ octahedron, uneven bonds, angles 78 to 102°]", "Ba": "9 Br (7 at 3.28 to 3.43 and 2 at 3.86 Å)", "Cu": "4 Br (2 at 2.41 and 2 at 2.42 Å) [CuBr₄ tetrahedron, angles 100 to 124°]", "Br1": "2 Ag at 2.57 Å (130° apart) and 1 Ba at 3.28 Å", "Br2": "1 Cu at 2.41 Å, 1 Ag at 3.02 Å and 2 Ba at 3.29 and 3.43 Å", "Br3": "1 Cu at 2.42 Å, 1 Ag at 2.74 Å (Cu–Br–Ag 125°) and 2 Ba at 3.32 and 3.86 Å"}, "lowest_mixture_of_other_formulas": [{"formula": "BaBr2", "space_group": "Pnma", "share_of_atoms": 0.375, "formation_energy_eV_per_atom": -2.556, "structure_is_from": "the Materials Project"}, {"formula": "CuBr2", "space_group": "C2/m", "share_of_atoms": 0.375, "formation_energy_eV_per_atom": -0.451, "structure_is_from": "the Materials Project"}, {"formula": "AgBr", "space_group": "Fm-3m", "share_of_atoms": 0.25, "formation_energy_eV_per_atom": -0.436, "structure_is_from": "the Materials Project"}], "energy_above_that_mixture_meV_per_atom": 60}, "structure": {"cell": {"a": 8.589, "b": 12.796, "c": 9.336, "beta": 111.17}, "sites": [["Ag", "4a", 0, 0, 0], ["Ba", "4e", 0, 0.3402, 0.25], ["Cu", "4e", 0, 0.6615, 0.25], ["Br", "4e", 0, 0.0842, 0.25], ["Br", "8f", 0.1015, 0.2218, 0.6011], ["Br", "8f", 0.1757, 0.4498, 0.9534]], "relaxed_in": "r²SCAN+U+rVV10 (U = 3 eV on Cu)", "before_relaxation": {"source": "a calculated one from the Alexandria database", "space_group": "C2/c", "cell": {"a": 8.717, "b": 13.188, "c": 9.751, "beta": 112.18}, "sites": [["Ag", "4a", 0, 0, 0], ["Ba", "4e", 0, 0.3263, 0.25], ["Cu", "4e", 0, 0.6569, 0.25], ["Br", "4e", 0, 0.0769, 0.25], ["Br", "8f", 0.0909, 0.2295, 0.5972], ["Br", "8f", 0.1718, 0.461, 0.936]]}}, "notes_on_the_results": {"notes": ["DFT reaches this structure both by itself and after a learned potential has taken the relaxation's first steps. No distortion of lower symmetry was looked for, except any that an order of spins or orbitals brings, so the crystal may be unstable against one.", "Through its 6 Br, Ag shares edges with 4 Ba, and corners with 2 Ag (Ag–Br–Ag 130°), 2 Ba and 4 Cu. Through its 9 Br, Ba shares edges with 4 Ag, 4 Ba and 3 Cu, and corners with 2 Ag and 2 Cu. Through its 4 Br, Cu shares edges with 3 Ba, and corners with 4 Ag and 2 Ba.", "The formation energy is relative to fcc Ag, bcc Ba, Cu's fitted energy and solid Br₂.", "The magnetic order is undecided, since the lowest states are too close to rank with confidence.", "Occupations of the d shells' natural orbitals, out of 1 for each spin, with U = 3 eV on Cu: Cu, majority 1.00, 0.99 × 3, 0.98 and minority 1.00, 0.99 × 3, 0.81.", "The crystal comes out as a metal with its U, which suits insulators: a U favours moments, and an order of charges or orbitals that would open a gap can be missed."]}, "run_times": {"relaxation_and_ground_state": ["The learned potential PET-MAD, first guess at the structure, which DFT may not use (16 atoms): 10 s on 4 vCPUs (AMD EPYC).", "r²SCAN+U+rVV10 single point, 16 runs (spin-polarised): from 10 s (16 atoms, 3×3×3 k-mesh) to 3.3 min (32 atoms, 96 k-points) on 16 vCPUs (Intel Xeon), summing to 9.2 min.", "r²SCAN+U+rVV10 single point (16 atoms, 45 k-points, light settings): 22 s on 4 vCPUs (Intel Xeon).", "r²SCAN+U+rVV10 search for the lowest filling of the orbitals, 2 runs (16 atoms, 9 k-points, spin-polarised, light settings): 81 s to 3.5 min each on 4 vCPUs (Intel Xeon).", "r²SCAN+U+rVV10 relaxation, 3 runs (16 atoms, spin-polarised): from 24 s (100 k-points, 2 steps) to 75 s (84 k-points, 8 steps) on 16 vCPUs (Intel Xeon), summing to 2.4 min.", "r²SCAN+U+rVV10 single point with band energies (32 atoms, 96 k-points, bands at 95 k-points, spin-polarised): 2.6 min on 16 vCPUs (Intel Xeon).", "Together these used 4.2 vCPU-hours."]}}